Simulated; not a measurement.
{"formula": "Sm3ReO7", "space_group": "Amm2", "property": "surface energy and band edges", "of": {"face": "(0 1 1)", "terminations": ["half a plane of O, with O at 1.38 Å beneath it as cut", "half a plane of O, with O at 0.16 Å and O at 0.41 Å beneath it as cut"]}, "method": {"name": "r²SCAN on a slab", "program": "our DFT code"}, "notes": ["The cut leaves half of one plane on each side, and a face that ends in a whole plane can have very different values.", "The cut breaks 16.3 Sm–O (2.30 to 2.54 Å) and 2.0 Re–O (2.01 Å) bonds per nm², for the two new faces together.", "The slab's two sides differ, so its energy and stress are their means, and any pair of numbers is in the order of the terminations.", "The slab is bare and stoichiometric. A learned potential (PET-OMat) chose its cut.", "The values leave out spin–orbit coupling.", "The remaining notes are on the crystal's structure and ground state.", "Sm is calculated as trivalent, with its 4f electrons held in the core, so their moment and levels are left out. Its PAW file is pslibrary's, regenerated with an added f projector that was set by agreement with VASP.", "Sm's empty 4f level may really lie below the conduction band, and narrow the gap.", "r²SCAN can choose the wrong magnetic order, or give one to a crystal that really has none."], "caution": "Some of these results are doubtful; see the notes after them.", "values": {"mean_surface_energy_J_per_m2": null, "ionisation_energy_eV": null, "electron_affinity_eV": null}, "structure": {"cell": {"a": 7.507, "b": 10.676, "c": 7.527}, "sites": [["Sm", "4c", 0.2469, 0, 0], ["Sm", "4d", 0, 0.2209, 0.3373], ["Sm", "4e", 0.5, 0.2257, 0.7416], ["Re", "4c", 0.2523, 0, 0.541], ["O", "2a", 0, 0, 0.4603], ["O", "2b", 0.5, 0, 0.6361], ["O", "4d", 0, 0.1341, 0.0625], ["O", "4e", 0.5, 0.1314, 0.0186], ["O", "8f", 0.2126, 0.1245, 0.7367], ["O", "8f", 0.2918, 0.1324, 0.377]], "relaxed_in": "r²SCAN", "starting_structure": "a calculated one from the Materials Project", "slab": {"atoms": 132, "thickness_A": 18.5, "surface_cell": {"a": 6.53, "b": 15.01, "gamma": 90.0}}}, "ground_state": {"method": "r²SCAN", "program": "our DFT code", "energy_above_hull_meV_per_atom": 29, "magnetic_order_without_4f_moments": "antiferromagnetic"}, "notes_on_the_results": {"notes": ["Those differ slightly, which adds to the error of any difference between the runs, and can by itself fail a check.", "As cut, the slab has an electric field inside, from a polar cut or from charge that passes between its sides, and it wasn't relaxed. Another termination of this face needn't have one. Such a field tilts a slab's levels, and makes its energy depend on its thickness. So its figures are unreliable, and none is given as a value.", "The remaining notes are on the crystal's structure and ground state.", "The crystal's relaxation began in space group Cmcm with 22 atoms in the primitive cell, and didn't keep that symmetry.", "Without a U, the gap in r²SCAN of a compound with moments on an open d shell can be several times too narrow.", "The ground state leaves out spin–orbit coupling, which is strong on Re, and can change or remove the moments, and with them the order and any gap."], "on_the_method": {"known_error": "None applies, since it gives no value."}}, "run_times": {"this_property": ["The learned potential PET-OMat, first guess at the structure, which DFT may not use (44 atoms): 9 s on 4 vCPUs (AMD EPYC).", "The learned potential PET-OMat, screening and relaxations of candidate slabs, 6 runs: from 8 s (at most 96 atoms) to 12 min (at most 200 atoms, 9 faces) on 16 vCPUs, summing to 24 min.", "Our DFT code, r²SCAN single point, 17 runs (spin-polarised): from 99 s (44 atoms, 60 k-points) to 52 min (220 atoms, 10 k-points, cell with vacuum) on 16 vCPUs, summing to 4.5 h.", "Our DFT code, r²SCAN single point, 9 runs (spin-polarised): from 13 min (132 atoms, 36 k-points, cell with vacuum) to 65 min (220 atoms, 27 k-points, cell with vacuum) on 32 vCPUs (Intel Xeon), summing to 5.3 h.", "Our DFT code, r²SCAN relaxation in a fixed cell, 5 runs (spin-polarised, cell with vacuum): from 4.9 min (88 atoms, 8 k-points, 14 steps) to 31 min (88 atoms, 8 k-points, 15 steps) on 16 vCPUs, summing to 97 min.", "Our DFT code, r²SCAN relaxation in a fixed cell, 4 runs (spin-polarised, cell with vacuum): from 29 min (132 atoms, 12 k-points, 8 steps) to 39 min (176 atoms, 18 k-points, 14 steps) on 32 vCPUs (Intel Xeon), summing to 2.4 h.", "Our DFT code, r²SCAN single point with band energies, 2 runs (176 atoms, 45 k-points, bands at 17 k-points, spin-polarised, cell with vacuum): 36 to 42 min each on 32 vCPUs (Intel Xeon).", "Our DFT code, r²SCAN single point with band energies (22 atoms, 36 k-points, bands at 1 k-point, spin-polarised): 52 s on 4 vCPUs (Intel Xeon).", "Our DFT code, r²SCAN single point with band energies (22 atoms, 64 k-points, bands at 1 k-point, spin-polarised): 27 s on 16 vCPUs (Intel Xeon).", "Our DFT code, HSE06 single point with band energies (22 atoms, 36 k-points, bands at 2 k-points, spin-polarised): 7.2 min on 16 vCPUs (Intel Xeon).", "Our DFT code, HSE06 single point, unfinished (88 atoms, 8 k-points, spin-polarised, cell with vacuum): 13 h on 32 vCPUs (Intel Xeon).", "Our DFT code, r²SCAN single point (264 atoms, 8 k-points, spin-polarised, cell with vacuum): 1.7 h on 32 vCPUs (Intel Xeon).", "Our DFT code, r²SCAN single point, out of memory, 2 runs (264 atoms, 24 k-points, spin-polarised, cell with vacuum): 16 to 18 s each on 16 vCPUs (Intel Xeon).", "Our DFT code, HSE06 single point, out of memory (132 atoms, 8 k-points, spin-polarised, cell with vacuum): 2.1 min on 16 vCPUs (Intel Xeon).", "Together these used 848 vCPU-hours.", "These runs were for 8 cuts of its faces together."]}}